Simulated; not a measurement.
{"formula": "WPd2Ag", "space_group": "P4/mmm", "property": "Bader charges", "method": {"name": "r²SCAN, with Bader's analysis of the density", "program": "our DFT code", "known_error": "In our tests on over 100 crystals, our DFT code's and VASP's mean charges of an element differed by 0.01 e in the median, and by about 0.3 e at most, in perchlorates, where our DFT code's match a calculation with all the electrons."}, "notes": ["A Bader charge is not an oxidation state: in a salt it's usually smaller, and in an alloy it also counts how the atoms share the space.", "Our own script averages the atoms' charges, and gives any maximum of the density on a bond between two like atoms of a non-metal or metalloid to those atoms.", "Electrons between the atoms, as in an electride, count as an atom's unless the density has a maximum there.", "The values leave out spin–orbit coupling."], "values": {"mean_charges_e": {"W": 0.79, "Pd": -0.41, "Ag": 0.03}, "mean_basin_volumes_Å3": {"W": 14.2, "Pd": 15.9, "Ag": 16.1}}, "structure": {"cell": {"a": 2.789, "c": 7.991}, "sites": [["W", "1a", 0, 0, 0], ["Pd", "2h", 0.5, 0.5, 0.2367], ["Ag", "1b", 0, 0, 0.5]], "relaxed_in": "r²SCAN", "starting_structure": "a calculated one from the Alexandria database"}, "ground_state": {"method": "r²SCAN", "program": "our DFT code", "energy_above_hull_meV_per_atom": 59, "magnetic_order": "none"}, "run_times": {"this_property": ["Our DFT code, r²SCAN single point with Bader charges (4 atoms, 3,380 k-points): 21 s on 4 vCPUs (AMD EPYC)."]}}